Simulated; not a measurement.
{"formula": "Rh3Sn2Sb2", "space_group": "P2_1/c", "property": "Mössbauer parameters", "of": {"nucleus": "119Sn"}, "method": {"name": "r²SCAN", "program": "dft", "known_error": "In our tests its isomer shifts missed 27 measured ones by 0.12 mm/s on average, and its splittings were typically a quarter off, and too large for tin(II)."}, "notes": ["The parameters are for atoms at rest. Velocities are for the γ ray of 23.87 keV. The splitting has the sign of eQVzz, for the excited level's tabulated quadrupole moment Q of −132 mb (Stone, IAEA, INDC(NDS)-0833, 2021).", "The isomer shift is against CaSnO₃ or SnO₂, from the density at the nucleus by a straight line that is fitted to the measured shifts of 27 sites. How well it ranks similar crystals hasn't been tested.", "Spin–orbit coupling is left out, which can move the gradients at and beside Sn and Sb. In our tests it moved some heavy elements' by next to nothing, and Bi's in Bi₂Se₃ by over half."], "structure": {"cell": {"a": 6.87, "b": 6.867, "c": 6.779, "beta": 113.61}, "sites": [["Rh", "2a", 0, 0, 0], ["Rh", "4e", 0.283, 0.0023, 0.787], ["Sn", "4e", 0.1232, 0.1567, 0.3908], ["Sb", "4e", 0.3674, 0.6709, 0.6611]], "relaxed_in": "r²SCAN", "starting_structure": "a calculated one from the Alexandria database"}, "values": {"sites": {"Sn": {"isomer_shift_mm_per_s": 1.94, "quadrupole_splitting_mm_per_s": -1.54, "Vzz_1e21_V_per_m2": 18.0, "asymmetry": 0.46, "Vzz_axis": "at 81° to its shortest bond (to Rh)"}}}, "ground_state": {"method": "r²SCAN", "program": "dft", "energy_above_hull_meV_per_atom": 80, "magnetic_order": "none"}, "notes_on_the_results": {"notes": ["By Löwdin's projections, Sn's valence shell holds 1.48 s and 2.49 p electrons, of which the p orbital along the axis of Vzz holds 0.72 electrons, and the two across it 0.88 each on average. These counts move charge from anions to cations, so they compare only between sites with like neighbours, and to about 0.03 electron. In our tests an imbalance of under 0.2 electron followed the gradient poorly. In a few test crystals an s electron was worth about +3.6 mm/s of shift, and a p electron −0.4."]}, "run_times": {"this_property": ["r²SCAN single point with electric field gradients, 2 runs (14 atoms): 28 s (300 k-points) and 67 s (650 k-points) on 16 vCPUs (Intel Xeon).", "r²SCAN single point (14 atoms, 300 k-points): 54 s on 16 vCPUs (Intel Xeon).", "Together these used 40 vCPU-minutes."]}}